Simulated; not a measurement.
{"formula": "C13H13N3O2S", "space_group": "P-1", "property": "Bader charges", "method": {"name": "r²SCAN+rVV10, with Bader's analysis of the density", "program": "our DFT code", "known_error": "In our tests on over 100 crystals, our DFT code's and VASP's mean charges of an element differed by 0.01 e in the median, and by about 0.3 e at most, in perchlorates, where our DFT code's match a calculation with all the electrons."}, "notes": ["Sites are numbered by element in the order of the structure's list, and are given only where an element's atoms differ by 0.05 e or more.", "A Bader charge is not an oxidation state: in a salt it's usually smaller, and in an alloy it also counts how the atoms share the space.", "Our own script averages the atoms' charges, and gives any maximum of the density on a bond between two like atoms of a non-metal or metalloid to those atoms.", "The remaining notes are on the crystal's structure and ground state.", "In a crystal of molecules, the gap in r²SCAN+rVV10 was typically 35 to 45% narrower than by G₀W₀ in our tests."], "values": {"mean_charges_e": {"C": 0.39, "H": 0.07, "O": -1.2, "N": -1.28, "S": 0.16}, "charges_of_unlike_sites_e": {"C1": -0.13, "C2": -0.01, "C3": 1.05, "C4": -0.05, "C5": 1.68, "C6": 0.55, "C7": 0.55, "C8": 0.43, "C9": -0.02, "C10": 0.55, "C11": -0.03, "C12": -0.05, "C13": 0.56, "H1": 0.11, "H2": 0.11, "H3": 0.02, "H4": 0.03, "H5": 0.09, "H6": 0.08, "H7": 0.04, "H8": 0.05, "H9": 0.11, "H10": 0.04, "H11": 0.1, "H12": 0.1, "H13": 0.09, "O1": -1.15, "O2": -1.25}, "mean_basin_volumes_Å3": {"C": 9.1, "H": 6.2, "O": 14.9, "N": 16.1, "S": 25.7}}, "structure": {"cell": {"a": 8.666, "b": 9.744, "c": 9.6, "alpha": 60.38, "beta": 67.21, "gamma": 62.67}, "sites": [["C", "2i", 0.0846, 0.2939, 0.1538], ["C", "2i", 0.1718, 0.7552, 0.1123], ["C", "2i", 0.2103, 0.0005, 0.4042], ["C", "2i", 0.2165, 0.3393, 0.5392], ["C", "2i", 0.2287, 0.3567, 0.1254], ["C", "2i", 0.2282, 0.449, 0.5838], ["C", "2i", 0.2774, 0.0462, 0.5808], ["C", "2i", 0.2783, 0.5858, 0.1041], ["C", "2i", 0.2848, 0.1669, 0.6265], ["C", "2i", 0.3204, 0.7727, 0.6162], ["C", "2i", 0.3369, 0.8739, 0.669], ["C", "2i", 0.3621, 0.1147, 0.7553], ["C", "2i", 0.3679, 0.2346, 0.79], ["H", "2i", 0.0329, 0.6592, 0.7628], ["H", "2i", 0.0489, 0.3453, 0.0357], ["H", "2i", 0.0843, 0.8321, 0.0246], ["H", "2i", 0.0912, 0.7451, 0.2346], ["H", "2i", 0.1545, 0.3857, 0.4386], ["H", "2i", 0.1771, 0.5837, 0.5174], ["H", "2i", 0.2628, 0.8188, 0.0829], ["H", "2i", 0.3604, 0.5934, -0.0169], ["H", "2i", 0.3585, 0.6373, 0.6812], ["H", "2i", 0.3648, 0.5072, 0.1927], ["H", "2i", 0.3955, 0.8196, 0.7734], ["H", "2i", 0.4224, -0.0164, 0.8264], ["H", "2i", 0.4284, 0.1961, 0.8893], ["O", "2i", 0.155, 0.5033, 0.1426], ["O", "2i", 0.3868, 0.2921, 0.0846], ["N", "2i", 0.2131, 0.1098, 0.4465], ["N", "2i", 0.2561, 0.834, 0.4839], ["N", "2i", 0.3018, 0.3994, 0.7078], ["S", "2i", 0.1488, 0.0717, 0.2198]], "relaxed_in": "r²SCAN+rVV10", "starting_structure": "a measured one from the Crystallography Open Database"}, "ground_state": {"method": "r²SCAN+rVV10", "program": "our DFT code", "energy_above_hull_meV_per_atom": 228, "magnetic_order": "none"}, "notes_on_the_results": {"notes": ["The remaining notes are on the crystal's structure and ground state.", "Its volume ends 8% smaller than in the measured structure from which it began. The calculation leaves out thermal and zero-point expansion."]}, "run_times": {"this_property": ["Our DFT code, r²SCAN+rVV10 single point with Bader charges (64 atoms, 80 k-points): 47 s on 16 vCPUs (AMD EPYC)."]}}